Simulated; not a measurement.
{"formula": "V12PtAl3", "space_group": "Pmmm", "property": "relaxed structure and formation energy", "method": {"name": "r²SCAN", "program": "dft", "known_error": "On magnetic metals in our tests, it missed measured formation enthalpies by 0.08 eV per atom and volumes by 2% on average. Its competing phases and elements may have used any of our builds. Put on one zero, their energies agreed within 0.13 meV per atom in nine of ten, but about one magnetic run in fifty ended in another state."}, "notes": ["A learned potential took the relaxation's first steps, and DFT finished it. No distortion of lower symmetry was looked for, except any that an order of spins or orbitals brings, so the crystal may be unstable against one.", "The values with spin–orbit coupling rest on a further run, with no atom moved and the spins started along c. All the others leave it out.", "The hull is built from a list of measured and predicted phases of these elements, in the same method. Most of those were relaxed by a learned potential and then loosely by DFT, which in a few left the potential's cell as it was.", "In our tests the cohesive energies of 22 transition metals missed by 0.4 eV per atom on average, and a compound carries its elements' errors in proportion.", "The states at the Fermi level are averaged over about 0.1 eV.", "A label such as V1 counts that element's sites, in the structure's order.", "The formation energy is relative to bcc V, fcc Pt and fcc Al.", "Our list of phases has no other structure of this formula, so none was compared.", "r²SCAN can give a metal moments that are too large, or that the real one lacks, and can choose the wrong order."], "structure": {"cell": {"a": 4.787, "b": 4.764, "c": 9.615}, "sites": [["V", "2m", 0, 0.2493, 0], ["V", "2n", 0, 0.2471, 0.5], ["V", "2s", 0.5, 0, 0.1203], ["V", "2s", 0.5, 0, 0.3673], ["V", "4x", 0.2551, 0.5, 0.2499], ["Pt", "1f", 0.5, 0.5, 0], ["Al", "1h", 0.5, 0.5, 0.5], ["Al", "2q", 0, 0, 0.2506]], "relaxed_in": "r²SCAN", "before_relaxation": {"source": "a calculated one from the Alexandria database", "space_group": "Pmmm", "cell": {"a": 4.789, "b": 4.797, "c": 9.662}, "sites": [["V", "2m", 0, 0.249, 0], ["V", "2n", 0, 0.2433, 0.5], ["V", "2s", 0.5, 0, 0.1207], ["V", "2s", 0.5, 0, 0.3691], ["V", "4x", 0.2518, 0.5, 0.2494], ["Pt", "1f", 0.5, 0.5, 0], ["Al", "1h", 0.5, 0.5, 0.5], ["Al", "2q", 0, 0, 0.2509]]}}, "values": {"formation_energy_eV_per_atom": -0.272, "energy_above_hull_meV_per_atom": 65, "cohesive_energy_eV_per_atom": 4.8, "band_gap_eV": 0.0, "states_at_fermi_level_per_eV_per_atom": 1.09, "unenhanced_sommerfeld_coefficient_mJ_per_K2_per_mol_of_atoms": 2.57, "density_g_per_cm3": 6.72, "volume_Å3_per_atom": 13.71, "magnetic_order": "antiferromagnetic", "kind_of_order_is_decided_in_this_method": true, "net_moment_μB_per_formula_unit": 0.0, "formation_energy_with_spin_orbit_eV_per_atom": -0.276, "band_gap_with_spin_orbit_eV": 0.0, "states_at_fermi_level_with_spin_orbit_per_eV_per_atom": 1.1, "dimensions_of_bonding": 3, "is_polar": false, "nearest_neighbours_Å": {"V–V": 2.31, "V–Al": 2.64, "V–Pt": 2.65}, "neighbours": {"V1 and V3": "10 V (2 at 2.31 to 2.39 and 8 at 2.91 to 2.95 Å), 2 Pt at 2.65 to 2.68 Å and 2 Al at 2.69 to 2.70 Å", "V2 and V4": "10 V (2 at 2.35 to 2.55 and 8 at 2.88 to 2.96 Å) and 4 Al at 2.64 to 2.70 Å", "V5": "10 V (2 at 2.34 to 2.44 and 8 at 2.88 to 2.95 Å), 1 Pt at 2.67 Å and 3 Al at 2.68 Å", "Pt": "12 V (4 at 2.65, 4 at 2.67 and 4 at 2.68 Å) [icosahedron]", "Al1 and Al2": "12 V at 2.64 to 2.70 Å [icosahedron]"}, "lowest_mixture_of_other_formulas": [{"formula": "V3Al", "space_group": "Fm-3m", "share_of_atoms": 0.682, "formation_energy_eV_per_atom": -0.278, "structure_is_from": "our own calculations"}, {"formula": "V13Pt3", "space_group": "Fm-3", "share_of_atoms": 0.288, "formation_energy_eV_per_atom": -0.419, "structure_is_from": "our own calculations"}, {"formula": "VPt2Al4", "space_group": "R-3m", "share_of_atoms": 0.03, "formation_energy_eV_per_atom": -0.922, "structure_is_by_analogy": true}], "energy_above_that_mixture_meV_per_atom": 65}, "notes_on_the_results": {"notes": ["The relaxed crystal is itself among the listed phases, one from Alexandria."]}, "run_times": {"relaxation_and_ground_state": ["The learned potential PET-OMat, first guess at the structure, which DFT may not use (16 atoms): 9 s on 4 vCPUs (Intel Xeon).", "r²SCAN single point, 3 runs (16 atoms): from 14 s (144 k-points, light settings) to 32 s (48 k-points, spin-polarised) on 4 vCPUs (AMD EPYC), summing to 72 s.", "r²SCAN single point, 18 runs (spin-polarised): from 13 s (16 atoms, 144 k-points, light settings) to 84 s (16 atoms, 448 k-points) on 16 vCPUs (AMD EPYC), summing to 9.8 min.", "r²SCAN relaxation, 3 runs (16 atoms, 180 k-points, spin-polarised): from 52 s to 1.8 min (both of those: 6 steps) on 16 vCPUs (AMD EPYC), summing to 3.6 min.", "r²SCAN single point with band energies (16 atoms, 432 k-points, bands at 195 k-points, spin-polarised): 82 s on 16 vCPUs (AMD EPYC).", "r²SCAN single point with density of states (16 atoms, 108 k-points, 864-point k-mesh for the density of states, spin-polarised): 36 s on 16 vCPUs (AMD EPYC).", "r²SCAN+SOC single point with density of states (16 atoms, 108 k-points, 864-point k-mesh for the density of states): 2.3 min on 16 vCPUs (AMD EPYC).", "Together these used 4.8 vCPU-hours."]}}